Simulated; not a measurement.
{"material": "amorphous SiO₂/largely crystalline HfO₂ with an oxide layer of 75% Ga and 25% Te", "family": "dipole layers between amorphous silica and largely crystalline hafnia", "design": {"dopant": "Te", "codopant": "Ga", "share": 75}, "added_cations_1e14_per_cm2": {"Ga": 5.44, "Te": 1.81}, "method": "Learned potentials made this structure. NEP89 quenched the two films, and PET-MAD relaxed them, and then, with every mass set to 25 u, melted the middle of the stack at 5000 K, held it at 3200 K for 4.5 ps, cooled it to 1400 K in 9 ps and then to 100 K, and relaxed it. r²SCAN at 500 eV (PAW, Γ point, dipole correction) then relaxed it for up to 12 steps, towards 0.12 eV/Å. Atoms tagged 0 stayed where the potentials put them, and those tagged 2 moved as one body. The undoped stacks' and crystalline oxides' values were calculated beforehand in the DFT code, with the same PAW files. A threshold shift is the vacuum step of a blank, which is the same stack with a layer of HfO₂, less this stack's.", "check_against_measurements": "This method missed its check: for six elements, differences between mean shifts were 0.32 V off, where 0.25 was allowed and predicting no change gives 0.44. That supports a large change's direction, and not its size. The other quantities are unchecked. No measured shift was compared for Ga. No measured shift was compared for Te.", "limits": "There is no silicon channel, gate metal or fixed charge, and the layer was put at the interface by hand. The potentials have no explicit long-range electrostatics. PET-MAD's energies favour large dipoles more than r²SCAN's do, so it probably exaggerates differences between layers. The slab's free faces can set its gap. The melt's height is fixed by an assumed volume for each oxide, which the added thickness mostly repeats.", "note": "This is one small glass. Its step scatters from glass to glass by 0.6 to 1.2 V, depending on the layer, so only the mean of many is a prediction. A state's shares are as the DFT code divides it among the atoms, and another division would give other shares.", "zero_of_the_shifts": "The blank only adds HfO₂ to HfO₂, which should shift nothing, yet its vacuum step lies 0.26 ± 0.05 V from that of the stack with no layer, for an unknown cause. So the zero of these shifts is unsure by about that much, and those from the blank were mostly more negative than the measured ones. This layer's mean shift is negative from the blank and positive from the stack with no layer, so the calculation doesn't show which way it moves a threshold.", "threshold_shift_of_all_cells_V": {"mean": -0.071, "standard_error": 0.067, "cells": 128, "mean_from_the_stack_with_no_layer": 0.193}, "r2SCAN": {"vacuum_step_hafnia_less_silica_eV": -2.531, "slab_gap_eV": 3.157, "highest_filled_state_shares": {"O": 0.95, "Si": 0.03, "Hf": 0.01, "Ga": 0.01, "Te": 0.0}, "lowest_empty_state_shares": {"O": 0.42, "Si": 0.01, "Hf": 0.04, "Ga": 0.02, "Te": 0.51}, "threshold_shift_V": 0.673, "largest_force_left_eV_per_angstrom": 0.12, "dopants": {"Ga": {"effective_coordination_number": 4.23, "oxygen_bond_angstrom": 1.885, "share_of_its_oxygens_on_Si": 0.33, "share_of_its_oxygens_on_Hf": 0.62}, "Te": {"effective_coordination_number": 3.39, "oxygen_bond_angstrom": 1.921, "share_of_its_oxygens_on_Si": 0.43, "share_of_its_oxygens_on_Hf": 0.43}}, "Si_O_Si_bridges": 42, "oxygens_on_one_Si": 12, "O_O_bonds": 0}, "structure_from_the_learned_potentials": {"cell_angstrom": [10.5, 10.5, 29.0], "elements": "O O Si O Si O O O O O Si Si O O O O O O O Si O O Si O O O O O Si O O O O Si O Si O Si O O Si O O O Si O O O Si O Si Si Si Si Si O O O O O O O O O Si Si Si Si O Si O Si Hf O O O Hf Hf O O O O O O Hf Hf O O O O O O O O O O O O O O O Hf Hf O O Hf Hf O O Hf Hf O O O Hf O O Hf Hf Hf O Hf O O O O O Hf O O Hf Hf O Hf O O O O Hf Hf O O Hf Hf O Ga O O O O Ga Te O O O O Te Ga O Ga O O Ga O Ga", "tags": "000100110111100000111011001101010000010101100100101111111100111110000000112212212121222121111221222222112111122221221122112121122211211112121112111111111111111111111", "positions_angstrom": [[3.497, 2.172, 6.262], [4.709, 10.22, 8.589], [0.591, 2.062, 8.624], [7.425, 2.566, 9.22], [2.102, 1.363, 6.272], [1.678, 7.81, 5.164], [0.851, 2.213, 10.204], [3.014, 3.603, 11.355], [9.574, 1.588, 8.28], [8.657, 0.724, 10.61], [6.924, 4.003, 9.708], [9.338, 5.203, 11.479], [5.532, 3.887, 10.517], [1.025, 2.388, 5.607], [9.637, 4.157, 6.355], [4.038, 8.484, 5.816], [7.383, 0.137, 8.231], [5.687, 0.768, 6.422], [4.702, 7.716, 10.829], [4.192, 4.62, 10.97], [10.176, 5.92, 10.265], [10.448, 8.305, 8.897], [4.552, 1.018, 9.595], [8.007, 4.583, 10.749], [1.365, 6.654, 7.545], [8.922, 6.267, 7.976], [8.185, 7.668, 10.137], [2.309, 7.877, 9.826], [2.509, 8.99, 5.922], [9.007, 9.34, 12.454], [2.26, 10.498, 5.397], [3.144, 1.174, 10.42], [4.19, 7.248, 8.193], [8.236, 1.189, 9.099], [9.948, 6.637, 5.63], [6.011, 10.142, 7.564], [7.526, 5.428, 5.935], [3.735, 7.14, 9.706], [5.747, 3.474, 6.337], [2.984, 2.265, 18.058], [4.978, 2.168, 6.877], [9.002, 6.284, 12.607], [10.102, 3.932, 12.234], [4.911, 2.234, 8.52], [9.001, 5.64, 6.484], [6.474, 7.744, 12.646], [5.216, 6.1, 6.297], [1.629, 1.094, 7.821], [0.048, 2.691, 13.143], [0.963, 3.523, 7.984], [4.991, 7.275, 12.377], [9.414, 7.066, 9.314], [5.652, 1.101, 12.441], [2.164, 2.252, 11.157], [5.544, 6.95, 15.654], [3.538, 5.551, 9.865], [4.629, 5.557, 12.276], [1.487, 2.083, 12.651], [6.573, 4.87, 8.39], [2.074, 9.091, 7.475], [7.166, 0.747, 12.841], [5.608, 0.886, 10.818], [9.563, 1.35, 13.164], [5.201, 2.572, 12.86], [8.591, 0.34, 12.191], [6.244, 4.941, 6.783], [4.938, 7.596, 6.825], [1.471, 7.997, 8.47], [6.199, 8.6, 7.097], [1.042, 6.544, 5.946], [1.518, 5.007, 5.662], [0.704, 3.779, 6.382], [9.87, 9.24, 19.605], [4.555, 4.999, 20.126], [6.372, 6.481, 22.02], [9.872, 3.958, 21.831], [6.337, 3.454, 19.778], [8.122, 5.365, 22.313], [8.118, 9.244, 23.766], [6.236, 2.245, 18.026], [6.372, 3.956, 21.829], [8.015, 5.049, 20.143], [2.872, 6.48, 22.022], [8.146, 10.288, 20.26], [4.621, 5.366, 22.312], [1.12, 0.118, 22.298], [8.125, 6.806, 23.833], [4.628, 2.384, 19.999], [9.871, 1.237, 22.012], [2.702, 10.278, 18.115], [8.365, 7.982, 19.075], [6.269, 4.718, 18.201], [2.902, 4.949, 18.067], [4.619, 9.245, 23.77], [4.622, 6.805, 23.836], [1.267, 5.1, 20.13], [6.369, 9.208, 21.817], [4.62, 3.992, 23.782], [9.872, 6.483, 22.011], [4.62, 1.55, 23.827], [9.872, 9.211, 21.815], [6.372, 7.955, 23.403], [4.723, 6.163, 18.373], [4.62, 10.005, 19.938], [2.872, 9.206, 21.816], [7.876, 6.123, 18.363], [9.94, 3.809, 19.652], [1.12, 2.559, 19.948], [4.689, 0.0, 13.192], [1.121, 5.366, 22.311], [9.872, 7.953, 23.398], [1.122, 3.992, 23.783], [1.121, 1.549, 23.829], [0.963, 5.622, 16.412], [2.872, 7.954, 23.403], [2.871, 1.232, 22.011], [5.533, 8.568, 15.377], [4.608, 0.887, 18.003], [9.872, 2.699, 23.41], [6.371, 2.698, 23.409], [9.751, 0.346, 18.35], [1.183, 1.261, 18.334], [8.12, 3.991, 23.785], [4.071, 6.479, 16.331], [2.87, 3.956, 21.827], [5.952, 7.232, 19.46], [9.873, 5.611, 18.542], [4.62, 0.116, 22.297], [1.117, 6.804, 23.833], [6.371, 1.233, 22.014], [4.939, 4.144, 14.052], [2.97, 3.56, 19.701], [8.121, 1.549, 23.831], [2.711, 9.105, 19.719], [1.129, 10.434, 20.113], [0.826, 0.595, 16.18], [0.936, 7.878, 19.905], [1.12, 9.244, 23.769], [1.253, 6.393, 18.565], [8.121, 0.119, 22.297], [6.55, 10.304, 18.141], [3.115, 4.159, 14.742], [6.561, 9.091, 19.704], [2.871, 2.698, 23.407], [6.452, 6.873, 16.997], [10.174, 4.237, 16.368], [0.259, 8.407, 17.56], [9.23, 9.873, 15.393], [5.824, 3.317, 15.497], [0.104, 3.064, 17.742], [8.147, 7.791, 11.976], [4.047, 9.557, 14.703], [4.547, 0.408, 16.098], [5.869, 5.906, 14.517], [3.14, 7.438, 18.713], [8.272, 2.569, 19.494], [0.422, 9.201, 15.85], [7.094, 3.359, 16.688], [3.912, 7.881, 13.419], [7.985, 1.087, 18.256], [8.407, 4.719, 16.689], [8.284, 1.864, 16.513], [9.592, 1.258, 15.418], [10.371, 2.989, 14.796], [2.722, 5.121, 16.15]]}, "structure_after_r2SCAN": {"cell_angstrom": [10.5, 10.5, 29.0], "elements": "O O Si O Si O O O O O Si Si O O O O O O O Si O O Si O O O O O Si O O O O Si O Si O Si O O Si O O O Si O O O Si O Si Si Si Si Si O O O O O O O O O Si Si Si Si O Si O Si Hf O O O Hf Hf O O O O O O Hf Hf O O O O O O O O O O O O O O O Hf Hf O O Hf Hf O O Hf Hf O O O Hf O O Hf Hf Hf O Hf O O O O O Hf O O Hf Hf O Hf O O O O Hf Hf O O Hf Hf O Ga O O O O Ga Te O O O O Te Ga O Ga O O Ga O Ga", "tags": "000100110111100000111011001101010000010101100100101111111100111110000000112212212121222121111221222222112111122221221122112121122211211112121112111111111111111111111", "positions_angstrom": [[3.497, 2.172, 6.262], [4.709, 10.22, 8.589], [0.591, 2.062, 8.624], [7.421, 2.554, 9.24], [2.102, 1.363, 6.272], [1.678, 7.81, 5.164], [0.882, 2.192, 10.197], [3.018, 3.588, 11.329], [9.574, 1.588, 8.28], [8.697, 0.699, 10.59], [6.924, 3.996, 9.7], [9.368, 5.143, 11.45], [5.53, 3.871, 10.504], [1.025, 2.388, 5.607], [9.637, 4.157, 6.355], [4.038, 8.484, 5.816], [7.383, 0.137, 8.231], [5.687, 0.768, 6.422], [4.708, 7.69, 10.82], [4.186, 4.606, 10.932], [10.195, 5.884, 10.244], [10.448, 8.305, 8.897], [4.59, 1.006, 9.586], [8.007, 4.565, 10.748], [1.365, 6.654, 7.545], [8.922, 6.267, 7.976], [8.198, 7.624, 10.135], [2.305, 7.862, 9.831], [2.509, 8.99, 5.922], [9.081, 9.26, 12.406], [2.26, 10.498, 5.397], [3.198, 1.148, 10.422], [4.19, 7.248, 8.193], [8.236, 1.189, 9.099], [9.948, 6.637, 5.63], [6.011, 10.142, 7.564], [7.526, 5.428, 5.935], [3.729, 7.133, 9.697], [5.747, 3.474, 6.337], [3.173, 1.961, 17.907], [4.978, 2.168, 6.877], [9.046, 6.207, 12.597], [10.117, 3.841, 12.189], [4.911, 2.234, 8.52], [9.001, 5.64, 6.484], [6.517, 7.705, 12.611], [5.216, 6.1, 6.297], [1.629, 1.094, 7.821], [0.121, 2.61, 13.08], [0.963, 3.523, 7.984], [5.043, 7.213, 12.342], [9.433, 7.049, 9.305], [5.723, 0.97, 12.397], [2.207, 2.217, 11.126], [5.723, 6.757, 15.567], [3.533, 5.541, 9.839], [4.649, 5.521, 12.241], [1.553, 1.999, 12.613], [6.573, 4.87, 8.39], [2.074, 9.091, 7.475], [7.243, 0.667, 12.822], [5.67, 0.788, 10.776], [9.651, 1.234, 13.138], [5.26, 2.444, 12.77], [8.647, 0.252, 12.142], [6.244, 4.941, 6.783], [4.938, 7.596, 6.825], [1.471, 7.997, 8.47], [6.199, 8.6, 7.097], [1.042, 6.544, 5.946], [1.518, 5.007, 5.662], [0.704, 3.779, 6.382], [10.091, 8.915, 19.435], [4.793, 4.621, 19.994], [6.609, 6.06, 21.878], [10.109, 3.538, 21.688], [6.565, 3.117, 19.616], [8.359, 4.945, 22.17], [8.355, 8.824, 23.624], [6.464, 1.958, 17.851], [6.609, 3.536, 21.686], [8.229, 4.68, 20.004], [3.108, 6.06, 21.879], [8.383, 9.914, 20.131], [4.858, 4.946, 22.17], [1.357, -0.302, 22.156], [8.362, 6.385, 23.69], [4.854, 2.014, 19.803], [10.108, 0.817, 21.87], [2.944, 9.959, 17.963], [8.587, 7.677, 18.884], [6.489, 4.408, 18.058], [3.138, 4.619, 17.941], [4.856, 8.825, 23.628], [4.859, 6.385, 23.693], [1.507, 4.731, 19.996], [6.606, 8.788, 21.674], [4.857, 3.571, 23.639], [10.109, 6.063, 21.868], [4.856, 1.13, 23.684], [10.109, 8.791, 21.672], [6.609, 7.535, 23.26], [4.957, 5.835, 18.262], [4.85, 9.653, 19.82], [3.108, 8.786, 21.674], [8.09, 5.81, 18.232], [10.153, 3.464, 19.502], [1.329, 2.202, 19.797], [4.786, -0.134, 13.167], [1.357, 4.946, 22.169], [10.109, 7.533, 23.255], [1.359, 3.572, 23.641], [1.358, 1.129, 23.686], [1.175, 5.357, 16.347], [3.108, 7.534, 23.261], [3.108, 0.812, 21.868], [5.635, 8.381, 15.365], [4.825, 0.609, 17.93], [10.108, 2.279, 23.268], [6.608, 2.278, 23.266], [9.953, 0.046, 18.202], [1.397, 0.936, 18.166], [8.357, 3.571, 23.642], [4.276, 6.208, 16.248], [3.107, 3.536, 21.685], [6.208, 6.874, 19.357], [10.091, 5.302, 18.456], [4.857, -0.304, 22.154], [1.354, 6.384, 23.69], [6.608, 0.813, 21.872], [5.095, 4.026, 13.93], [3.175, 3.212, 19.549], [8.358, 1.129, 23.688], [2.936, 8.779, 19.566], [1.348, 10.088, 19.958], [1.01, 0.33, 15.996], [1.15, 7.554, 19.746], [1.357, 8.824, 23.626], [1.478, 6.06, 18.454], [8.358, -0.301, 22.155], [6.769, 10.01, 18.027], [3.263, 3.988, 14.571], [6.801, 8.748, 19.554], [3.108, 2.278, 23.264], [6.651, 6.614, 16.892], [10.385, 3.981, 16.271], [0.493, 8.153, 17.392], [9.404, 9.607, 15.294], [5.984, 3.206, 15.377], [0.316, 2.769, 17.613], [8.195, 7.716, 11.963], [4.185, 9.424, 14.69], [4.804, 0.259, 15.999], [6.056, 5.782, 14.376], [3.376, 7.091, 18.64], [8.494, 2.219, 19.334], [0.597, 8.939, 15.678], [7.294, 3.087, 16.516], [3.988, 7.793, 13.426], [8.198, 0.782, 18.039], [8.619, 4.445, 16.586], [8.477, 1.596, 16.324], [9.772, 0.995, 15.214], [10.53, 2.833, 14.728], [2.93, 4.857, 16.047]]}, "run_times": ["melt and quench of 2 cells with the learned potential PET-MAD, 64 runs (165 atoms): 2,039 to 6,008 s each on 4 vCPUs (AMD EPYC, Intel Xeon).", "r²SCAN relaxation, 128 runs (165 atoms): 120 to 684 s each on 16 vCPUs (AMD EPYC, Intel Xeon).", "HSE06 single point, 4 runs (165 atoms): 611 to 783 s each on 16 vCPUs (AMD EPYC)."]}